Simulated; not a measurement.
{"formula": "RbBa2Os3O12", "space_group": "R-3m", "property": "plasma frequency and Fermi velocity", "method": {"name": "r²SCAN", "program": "The DFT code and BoltzTraP2 26.3.1", "known_error": "In our tests on 28 metals, its plasma frequencies missed the measured ones by 13% in the median and were mostly too high, most of all in the magnets Fe and FeSn, at 1.7 and 2.6 times the measured."}, "notes": ["BoltzTraP2 interpolated the bands from 670 irreducible k-points. The sums over the Fermi surface are at 300 K, without spin–orbit coupling. The plasma frequency is Drude's, unscreened. All electrons are taken to have one mean free path λ, which isn't calculated. Correlations that make electrons heavier are left out.", "These are the figures of the magnetic order that is given, and can change much with that order.", "The remaining notes are on the crystal's structure and ground state.", "Without a U, r²SCAN can turn an insulating oxide or halide with moments into a metal.", "r²SCAN can give a metal moments that are too large, or that the real one lacks, and can choose the wrong order."], "caution": "Some of these results are doubtful; see the notes after them.", "structure": {"cell": {"a": 7.26, "c": 17.006}, "sites": [["Rb", "3a", 0, 0, 0], ["Ba", "6c", 0, 0, 0.3938], ["Os", "9d", 0.5, 0, 0.5], ["O", "18h", 0.1271, 0.8729, 0.733], ["O", "18h", 0.1361, 0.8639, 0.1437]], "relaxed_in": "r²SCAN", "starting_structure": "a calculated one from the Alexandria database"}, "values": {"plasma_frequency_eV": 0.89, "rms_fermi_velocity_1e5_m_per_s": 2.18, "resistivity_times_mean_free_path_1e-16_ohm_m2": 143, "lowest_plasma_frequency_eV": 0.16, "highest_plasma_frequency_eV": 1.08, "resistivity_times_mean_free_path_along_best_axis_1e-16_ohm_m2": 96.9, "resistivity_times_mean_free_path_along_worst_axis_1e-16_ohm_m2": null, "spin_polarisation_of_current_percent": -100}, "ground_state": {"method": "r²SCAN", "program": "dft", "energy_above_hull_meV_per_atom": 28, "magnetic_order": "ferromagnetic", "kind_of_order_is_decided_in_this_method": false}, "notes_on_the_results": {"notes": ["The plasma frequency is 1.08 eV in the ab plane and 0.16 along c, with a root mean square of 0.89.", "The resistivity times λ is 96.9 × 10⁻¹⁶ Ω m² in the ab plane and 3300 along c, with a harmonic mean of 143. A product of over 999 isn't given as a value, since it is only rough, and the k-mesh's noise can make it far too low.", "The mean plasma frequency is 0.01 eV for the majority spin and 0.89 eV for the minority spin, which add in squares. In these sums the two spins have 0.00 and 0.09 states per eV and atom. With one relaxation time, the current's spin polarisation is 100%, in favour of the minority spin.", "A plasma frequency under 0.2 eV may be mostly the k-mesh's noise.", "In this method it has few carriers, whose number rests on a slight overlap of the bands, so these figures are only rough.", "The remaining notes are on the crystal's structure and ground state.", "The magnetic order is undecided, since a rougher run with opposed spins, which are slight within the atomic spheres, ended near or below parallel spins and wasn't followed up."]}, "run_times": {"this_property": ["r²SCAN single point with band energies, 7 runs (18 atoms, 7×7×7 k-mesh, spin-polarised): from 33 s (bands at 44 k-points) to 72 s (bands at 320 k-points) on 16 vCPUs (Intel Xeon), summing to 6.1 min.", "BoltzTraP2, band interpolation and Boltzmann transport, 4 runs (18 atoms, 8 bands): from 5 s (44 irreducible k-points) to 6 s (670 irreducible k-points) on 4 vCPUs (Intel Xeon), summing to 21 s.", "Together these used 1.7 vCPU-hours."]}}